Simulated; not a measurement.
{"formula": "MnAl12", "space_group": "Im-3", "property": "magnetic ground state among collinear orders", "method": {"name": "r²SCAN", "program": "dft", "known_error": "On metals of V to Ni other than oxides and halides in our tests, it told rightly whether a magnet has a net moment or is an antiferromagnet in 82 of 96, made strong magnets' net moments 14% too large on average, and gave moments to 13 of 22 that have no magnetic order."}, "notes": ["The moments are spins alone, and a site's is that within a sphere whose radius is about 0.4 of its atom's shortest bond.", "r²SCAN can give a metal moments that are too large, or that the real one lacks, and can choose the wrong order."], "caution": "Some of these results are doubtful; see the notes after them.", "values": {"magnetic_order": "antiferromagnetic", "kind_of_order_is_decided_in_this_method": true, "net_moment_μB_per_formula_unit": 0.0, "site_moments_μB": {"Mn": [2.09, -2.09]}, "list_of_orders": [{"order": "the ground state's order (spins opposed in all of the Mn–Mn pairs at 6.42 Å and none at 7.41 Å)", "energy_meV_per_magnetic_atom": -76}, {"order": "spins opposed in half of the Mn–Mn pairs at 6.42 Å and 2/3 at 7.41 Å (1.4 μB on Mn)", "energy_meV_per_magnetic_atom": -26}, {"order": "spins opposed in half of the Mn–Mn pairs at 6.42 Å and all at 7.41 Å (1.3 μB on Mn)", "energy_meV_per_magnetic_atom": -4.9}, {"order": "parallel spins (0.4 μB on Mn)", "energy_meV_per_magnetic_atom": 0}]}, "structure": {"cell": {"a": 7.457}, "sites": [["Mn", "2a", 0, 0, 0], ["Al", "24g", 0, 0.1868, 0.3042]], "relaxed_in": "r²SCAN", "starting_structure": "a calculated one from the Materials Project"}, "ground_state": {"method": "r²SCAN", "program": "dft", "energy_above_hull_meV_per_atom": 3}, "notes_on_the_results": {"notes": ["By their coarse meshes of k-points, the list's energies can be several meV off.", "Spins are opposed in all of the Mn–Mn pairs at 6.46 Å and in none at 7.46 Å. The spins form alternating (100) layers, 3.7 Å apart.", "This is the lowest state found from nine collinear starts. The list's distances and energies, per Mn, are from rougher runs with fewer k-points, on the structure relaxed from parallel spins. With the two compared states relaxed and with the full k-points, this state lies 97 meV per Mn below parallel spins. The list leaves out the state without moments, which lies at +1.3."]}}